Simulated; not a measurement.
{"title": "Co-reactant's ligand exchange, on hydroxylated anatase TiO₂(001), with 4.7 terminal OH per nm²: first Ti(NMe₂)₄ binds at O–H and loses NMe₂ as HNMe₂; then the grafted group loses NMe₂ as HNMe₂ to another O–H; and in this step H₂O replaces the grafted group's NMe₂ with OH, releasing HNMe₂", "sort": "co-reactant's ligand exchange", "process": "Steps of this sort occur in a co-reactant's half-cycle of atomic layer deposition. These molecules and this surface are one of many combinations that were calculated for comparison, and need not be a working process.", "equation": "(O)₂Ti(NMe₂)₂* + H₂O → (O)₂Ti(NMe₂)(OH)* + HNMe₂", "notation": "A star marks what is bound to the surface. The atoms before a grafted atom count the surface's hydrogens that its ligands have taken, and it may be bonded to more. NMe₂ is dimethylamido.", "surface": "hydroxylated anatase TiO₂(001), with 4.7 terminal OH per nm², carrying the product of O–H* + Ti(NMe₂)₄ → O–Ti(NMe₂)₃* + HNMe₂, and then of O–H* + O–Ti(NMe₂)₃* → (O)₂Ti(NMe₂)₂* + HNMe₂. Its Ti atom is bonded to two O of the face's own", "molecules": ["Ti(NMe₂)₄, tetrakis(dimethylamido)titanium (TDMAT)", "H₂O, water", "HNMe₂, dimethylamine"], "series": [{"series": "on several surfaces: first Ti(NMe₂)₄ binds at X–H and loses NMe₂ as HNMe₂; then the grafted group loses NMe₂ as HNMe₂ to another X–H; and in this step H₂O replaces the grafted group's NMe₂ with OH, releasing HNMe₂", "what_changes": "the surface", "here": "hydroxylated anatase TiO₂(001), with 4.7 terminal OH per nm²"}, {"series": "on hydroxylated anatase TiO₂(001), with 4.7 terminal OH per nm²: first TiL₄ binds at O–H and loses L as HL; then the grafted group loses L as HL to another O–H; and in this step H₂O replaces the grafted group's L with OH, releasing HL", "what_changes": "the ligand L", "here": "NMe₂"}, {"series": "on hydroxylated anatase TiO₂(001), with 4.7 terminal OH per nm²: H₂O replaces one NMe₂ of grafted Ti(NMe₂)₄", "what_changes": "the number of ligands lost to the surface before", "here": 2}], "method": {"slab": "The slab was cut from the bulk crystal, with 4 trilayers, of which the lowest 2 are held. Split water has opened every third row of its Ti–O–Ti bridges, at places that were sought with the learned potential PET-MAD and ranked in r²SCAN+rVV10. Its back has the same ending, which is held too. The cell has r²SCAN+rVV10's own lattice constants. The spacing of the opened rows is this cell's, and the slab leaves out the real clean face's reconstruction. One OH in six gives no hydrogen bond. For this record DFT relaxed all but the 63 held atoms of the slab's 143 (Ti₃₇C₄H₂₂N₂O₇₈), in a periodic cell of 11.33 by 11.33 Å at 90° (1.28 nm²) that is 27.5 Å high.", "dft": "Plane-wave PAW DFT in our DFT code, with a cutoff of 540 eV (around which the plane waves fade out), a 2×2 mesh of k-points shifted from Γ by 0.5 and 0.5 of a step, Gaussian smearing of 0.01 eV and a dipole correction. Each gas is one molecule in a box, at the same cutoff. Structures were converged on r²SCAN+rVV10's own forces, to 0.03 eV/Å unless a doubt says otherwise, by our optimiser, in which a learned potential only chooses the next point. Each energy is then a single point with a search for lower electronic states, magnetic ones included. The values in HSE06-D3(BJ), rev-vdW-DF2, RPBE and ωB97M-V are such single points on r²SCAN+rVV10's structures, and not those methods' own minima or saddles. RPBE has no dispersion term, so can put a state that dispersion binds, as it does a large adsorbed molecule, far too high.", "search": "Paths were searched with the potential PET-MAD (PET-MAD-S 1.6, learned from r²SCAN without spin), with D3(BJ) added. From 3 choices of reacting atoms it relaxed 194 poses with the bonds half made, tried to climb from 25 of them to saddles, and drove the bonds from 20 other starts, and found 41 paths, repeats included. The choices were of these sorts: at the grafted Ti, with the molecule's hydrogen going straight to the NMe₂; at the grafted Ti, with the molecule's proton passed on by an OH bonded to one Ti. A second learned potential made 143 further searches for saddles and relaxed 200 poses of the adsorbed gas. The path that is given began as the second potential's proposal. 7 of the lowest paths were then tried in DFT. The record gives one that runs downhill from the gas if there is one, and otherwise the lowest, preferring those without side reactions. Each saddle has a negative curvature in DFT, and was followed down on both sides. A lower path, or another reaction altogether, may exist. Any barrier between the gas and the path's start wasn't searched for in DFT.", "zero_point_terms": "They are harmonic, from the vibrations of 23 atoms at and around the reacting bonds, with all the others held. Each is for r²SCAN+rVV10's own states, and needn't suit a method whose value is between others.", "warnings": "The optimiser's points go through the program's interface for dynamics, which can warn of a trajectory's energy whenever the search jumps to an unrelated structure. A real change of electronic state at a given structure shows against its single point, and is then listed as a doubt."}, "known_errors": ["This sort of step missed our check against measurements. Against 4 measured apparent activation energies, of silanes with silica's OH and of water with Al–CH₃, with zero-point terms added, r²SCAN+rVV10 was off by 0.27 eV on average (31% of their mean size), and too low in 2. On the same structures the error was 0.26 eV (30%) in HSE06-D3(BJ), 0.28 eV (33%) in rev-vdW-DF2, 0.48 eV (56%) in RPBE. Of 5 differences over 0.3 eV between those cases, r²SCAN+rVV10 had the right sign in 3, and was off by 0.45 eV (55%) on average. One reference was measured in supercritical CO₂, and one is our slope through two measured rates. No barrier of a metal precursor, or on a nitride, was checked. As a rough test of energies, one molecule's ligand exchanges in r²SCAN+rVV10 released this share of a whole cycle's measured heat, which includes the film's condensation: 72% for Al₂O₃.", "In 97 random steps of this kind, searched with one potential, a second search with twice the tries found a path more than 0.1 eV lower, or one with no barrier, in 16, where barriers averaged 0.9 eV. Three slower ones hadn't ended, and neither search can find a mechanism that wasn't among its routes.", "On our structures, mostly of non-metals, VASP's single points repeated 133 of r²SCAN+rVV10's barriers to 0.008 eV on average (1% of their mean size), and 159 reaction energies to 0.012 eV (1%). A finer k-mesh moved such values by under 0.01 eV on average (under 1%), and by 0.17 eV at most.", "Energies are electronic ones, extrapolated to no smearing, with no zero-point, thermal or entropy terms and no spin–orbit coupling. They hold for this slab and coverage, and the slab's size wasn't varied for this case."], "doubts": ["Some of these results are doubtful; see the notes after them."], "reacting_bonds": {"site_and_mechanism": "at the grafted Ti, with the molecule's proton passed on by an OH bonded to one Ti", "bonds_to_form": ["Ti125–O144", "H145–O117", "H120–N127"], "bonds_to_break": ["O144–H145", "O117–H120"], "bonds_free_to_break_or_stay": ["Ti125–N127"]}, "outcome": "Two saddles were found on the path. The path's largest rise is from the path's end to the products apart.", "values": [{"quantity": "barrier", "definition": "The energy of saddle 2 less that of the adsorbed complex. It's the path's largest rise from a minimum to a later saddle. The path itself starts 0.19 eV above the latter, and no barrier between those two was calculated. In rev-vdW-DF2, another of the path's saddles or minima gives a larger value, which is the one given.", "eV": {"r²SCAN+rVV10": 0.79, "HSE06-D3(BJ)": 0.86, "rev-vdW-DF2": 0.78, "RPBE": 0.84, "ωB97M-V": 0.85}, "agreement": "The slab's 4 methods with dispersion span 0.08 eV, or 10% of r²SCAN+rVV10's value.", "zero_point_term_to_add_eV": {"r²SCAN+rVV10": -0.05}}, {"quantity": "saddle's energy from the gas", "definition": "The energy of saddle 2 less that of the reactants apart. It's negative where the saddle lies below the gas's level. In rev-vdW-DF2, another of the path's saddles or minima gives a larger value, which is the one given.", "eV": {"r²SCAN+rVV10": -0.24, "HSE06-D3(BJ)": -0.03, "rev-vdW-DF2": -0.1, "RPBE": 0.55, "ωB97M-V": -0.06}, "agreement": "The slab's 4 methods with dispersion agree on the sign, and span 0.21 eV, or 88% of r²SCAN+rVV10's value. RPBE, without dispersion, has the opposite sign to r²SCAN+rVV10.", "zero_point_term_to_add_eV": {"r²SCAN+rVV10": 0.06}}, {"quantity": "reverse barrier", "definition": "The energy of saddle 2 less that of the path's end. It's the largest such rise on the way back from the path's end. In rev-vdW-DF2, another of the path's saddles or minima gives a larger value, which is the one given.", "eV": {"r²SCAN+rVV10": 1.0, "HSE06-D3(BJ)": 1.09, "rev-vdW-DF2": 0.97, "RPBE": 1.2, "ωB97M-V": 1.19}, "agreement": "The slab's 4 methods with dispersion span 0.22 eV, or 22% of r²SCAN+rVV10's value.", "zero_point_term_to_add_eV": {"r²SCAN+rVV10": -0.11}}, {"quantity": "largest rise", "definition": "Each method's own largest rise from one state to a later one, between the reactants and the products, among the states that it calculated. In r²SCAN+rVV10 it's from the path's end to the products apart.", "eV": {"r²SCAN+rVV10": 0.98, "HSE06-D3(BJ)": 0.93, "rev-vdW-DF2": 0.84, "RPBE": 0.84, "ωB97M-V": 0.99}, "agreement": "The slab's 4 methods with dispersion span 0.15 eV, or 15% of r²SCAN+rVV10's value.", "zero_point_term_to_add_eV": {"r²SCAN+rVV10": -0.13}}, {"quantity": "adsorption energy", "definition": "The energy of the adsorbed complex less that of the reactants apart. It's negative where the gas binds. The value includes a change of the surface's own, in which O116–H121 parted. Only places near the reacting sites were searched.", "eV": {"r²SCAN+rVV10": -1.03, "HSE06-D3(BJ)": -0.89, "rev-vdW-DF2": -0.88, "RPBE": -0.29, "ωB97M-V": -0.91}, "agreement": "The slab's 4 methods with dispersion agree on the sign, and span 0.15 eV, or 15% of r²SCAN+rVV10's value. RPBE, without dispersion, has the same sign as r²SCAN+rVV10.", "zero_point_term_to_add_eV": {"r²SCAN+rVV10": 0.11}}, {"quantity": "reaction energy", "definition": "The energy of the products apart less that of the reactants apart. It's negative where the step releases energy. The surface after was relaxed from this path's end, and may not be in its lowest form.", "eV": {"r²SCAN+rVV10": -0.26, "HSE06-D3(BJ)": -0.19, "rev-vdW-DF2": -0.23, "RPBE": -0.49, "ωB97M-V": -0.25}, "agreement": "The slab's 4 methods with dispersion agree on the sign, and span 0.07 eV, or 27% of r²SCAN+rVV10's value. RPBE, without dispersion, has the same sign as r²SCAN+rVV10.", "zero_point_term_to_add_eV": {"r²SCAN+rVV10": 0.04}}, {"quantity": "reaction energy before anything leaves", "definition": "The energy of the path's end less that of the reactants apart.", "eV": {"r²SCAN+rVV10": -1.24, "HSE06-D3(BJ)": -1.12, "rev-vdW-DF2": -1.07, "RPBE": -0.64, "ωB97M-V": -1.24}, "agreement": "The slab's 4 methods with dispersion agree on the sign, and span 0.17 eV, or 14% of r²SCAN+rVV10's value. RPBE, without dispersion, has the same sign as r²SCAN+rVV10.", "zero_point_term_to_add_eV": {"r²SCAN+rVV10": 0.17}}, {"quantity": "desorption energy of what leaves", "definition": "The energy of the products apart less that of the path's end. It includes the surface's relaxation afterwards, and no barrier to it was searched for.", "eV": {"r²SCAN+rVV10": 0.98, "HSE06-D3(BJ)": 0.93, "rev-vdW-DF2": 0.84, "RPBE": 0.15, "ωB97M-V": 0.99}, "agreement": "The slab's 4 methods with dispersion agree on the sign, and span 0.15 eV, or 15% of r²SCAN+rVV10's value. RPBE, without dispersion, has the same sign as r²SCAN+rVV10.", "zero_point_term_to_add_eV": {"r²SCAN+rVV10": -0.13}}], "rate_constants": {"about": "log₁₀ of rates in s⁻¹ over one saddle at one site, by harmonic transition-state theory. Each takes its method's energies, and r²SCAN+rVV10's quantum vibrations of the atoms that the zero-point terms cover, with those under 50 cm⁻¹ raised to that. The spread is that of the methods with dispersion. It isn't the whole error, since tunnelling, other paths, anharmonic motion and the other atoms' entropy are left out. None is given where a barrier is too low for the theory, or from a molecule that the method binds by under 3kT. They haven't been checked against measurements, and aren't rates of growth or etching.", "tables": [{"of": "From the gas over saddle 2. It's for a free site and an ideal gas at 1 Torr, and holds while adsorbed molecules mostly desorb again. None is given where they would mostly fill the site.", "rates": [{"celsius": 100, "log10_per_second": {"r²SCAN+rVV10": null, "HSE06-D3(BJ)": 1.1, "rev-vdW-DF2": 2.4, "RPBE": -6.8, "ωB97M-V": null}}, {"celsius": 200, "log10_per_second": {"r²SCAN+rVV10": 3.2, "HSE06-D3(BJ)": 1.0, "rev-vdW-DF2": 2.0, "RPBE": -5.2, "ωB97M-V": 1.3}, "spread_in_decades": 2.2}, {"celsius": 300, "log10_per_second": {"r²SCAN+rVV10": 2.8, "HSE06-D3(BJ)": 1.0, "rev-vdW-DF2": 1.8, "RPBE": -4.2, "ωB97M-V": 1.2}, "spread_in_decades": 1.8}, {"celsius": 400, "log10_per_second": {"r²SCAN+rVV10": 2.5, "HSE06-D3(BJ)": 0.9, "rev-vdW-DF2": 1.6, "RPBE": -3.4, "ωB97M-V": 1.1}, "spread_in_decades": 1.6}]}, {"of": "From the adsorbed complex over saddle 2. The molecule can desorb instead, so this doesn't rank gases by how readily they react. Another stretch of the step rises by more than this barrier, so the whole step can be slower.", "rates": [{"celsius": 100, "log10_per_second": {"r²SCAN+rVV10": 2.3, "HSE06-D3(BJ)": 1.3, "rev-vdW-DF2": 2.8, "RPBE": 1.6, "ωB97M-V": 1.4}, "spread_in_decades": 1.5}, {"celsius": 200, "log10_per_second": {"r²SCAN+rVV10": 4.4, "HSE06-D3(BJ)": 3.6, "rev-vdW-DF2": 4.8, "RPBE": 3.8, "ωB97M-V": 3.7}, "spread_in_decades": 1.2}, {"celsius": 300, "log10_per_second": {"r²SCAN+rVV10": 5.7, "HSE06-D3(BJ)": 5.1, "rev-vdW-DF2": 6.1, "RPBE": 5.3, "ωB97M-V": 5.2}, "spread_in_decades": 1.0}, {"celsius": 400, "log10_per_second": {"r²SCAN+rVV10": 6.7, "HSE06-D3(BJ)": 6.2, "rev-vdW-DF2": 7.0, "RPBE": 6.3, "ωB97M-V": 6.2}, "spread_in_decades": 0.8}]}, {"of": "Backwards from the path's end over saddle 2. The molecule can desorb instead, so this doesn't rank gases by how readily they react.", "rates": [{"celsius": 100, "log10_per_second": {"r²SCAN+rVV10": 0.2, "HSE06-D3(BJ)": -1.0, "rev-vdW-DF2": 0.8, "RPBE": null, "ωB97M-V": -2.4}, "spread_in_decades": 3.2}, {"celsius": 200, "log10_per_second": {"r²SCAN+rVV10": 2.7, "HSE06-D3(BJ)": 1.8, "rev-vdW-DF2": 3.2, "RPBE": null, "ωB97M-V": 0.7}, "spread_in_decades": 2.5}, {"celsius": 300, "log10_per_second": {"r²SCAN+rVV10": 4.3, "HSE06-D3(BJ)": 3.6, "rev-vdW-DF2": 4.8, "RPBE": null, "ωB97M-V": 2.7}, "spread_in_decades": 2.1}, {"celsius": 400, "log10_per_second": {"r²SCAN+rVV10": 5.5, "HSE06-D3(BJ)": 4.8, "rev-vdW-DF2": 5.9, "RPBE": null, "ωB97M-V": 4.1}, "spread_in_decades": 1.8}]}]}, "notes": ["Where two minima follow each other on the path, the saddle between them wasn't located. They can differ in conformation or in bonding.", "A separate search over sites and conformers found no product of this equation alone that lies more than 0.05 eV below this path's."], "states": {"about": "All of these are r²SCAN+rVV10's, unless a key names another method. An atom's number is its place in the cell, and a bonded neighbour is any atom within about 1.3 times the sum of the covalent radii, which at a saddle can be a mere contact. Energies count from the surface before the step, with any arriving gas far away. An imaginary wavenumber is from DFT's curvature along a direction that the optimiser's model gave, so its size is a lower limit. Stiff vibrations are the harmonic ones above 1300 cm⁻¹, of the atoms around the reacting bonds alone. A slab's gap and edges are those of the whole thin slab at its k-points, surface states and underside included, so they aren't the material's own. Those points omit Γ, so they can overstate even the slab's gap, and serve only to compare states. Where a molecule has no bound empty level, its LUMO is a state of its box. The dipole is the whole cell's, and is positive where its positive end is on top.", "in_order": [{"state": "the surface before the step", "is": "a minimum", "lengths_Å": {"H120–N127": 3.56, "O117–H120": 1.0, "Ti125–N127": 1.87}, "bonded_neighbours_Å": {"O117": "H120 1.00, Ti107 1.76", "H120": "O117 1.00", "Ti125": "O118 1.76, O119 1.76, N127 1.87, N136 2.11", "N127": "C128 1.45, C126 1.45, Ti125 1.87"}, "bader_charges_e": {"O117": -1.16, "H120": 0.65, "Ti125": 2.16, "N127": -1.2}, "gap_eV": {"r²SCAN+rVV10": 2.19, "HSE06-D3(BJ)": 3.19}, "band_edges_from_the_vacuum_eV": {"r²SCAN+rVV10": {"highest_filled": -5.6, "lowest_empty": -3.41}, "HSE06-D3(BJ)": {"highest_filled": -6.22, "lowest_empty": -3.03}}, "dipole_e_Å": 1.06}, {"state": "the arriving gas", "is": "a molecule of H₂O", "lengths_Å": {"O144–H145": 0.96}, "stiff_vibrations_per_cm": [1642, 3811, 3913], "bonded_neighbours_Å": {"O144": "H145 0.96, H146 0.96", "H145": "O144 0.96"}, "bader_charges_e": {"O144": -1.13, "H145": 0.57}, "homo_lumo_gap_eV": {"r²SCAN+rVV10": 7.22, "HSE06-D3(BJ)": 7.97}}, {"state": "the adsorbed complex", "is": "a minimum off the path, the lowest that was found with the gas whole, which may lie at another site", "energy_eV": -1.03, "lengths_Å": {"O144–H145": 0.97, "O144–Ti125": 2.14, "H146–O122": 1.49}, "bonded_neighbours_Å": {"O122": "H121 1.03, Ti106 1.83", "Ti125": "O119 1.78, O118 1.84, O144 2.14, N127 1.86, N136 2.24", "O144": "H145 0.97, H146 1.04, Ti125 2.14", "H145": "O144 0.97", "H146": "O144 1.04"}, "bader_charges_e": {"O122": -1.22, "Ti125": 2.21, "O144": -1.24, "H145": 0.6, "H146": 0.65, "sum over the atoms from the gas": 0.02}, "gap_eV": {"r²SCAN+rVV10": 2.07, "HSE06-D3(BJ)": 3.06}, "dipole_e_Å": 0.95, "other_bonds_since_the_reactants": "H121–O122 formed, and O116–H121 parted"}, {"state": "the path's start", "is": "a minimum", "energy_eV": -0.84, "lengths_Å": {"Ti125–O144": 2.06, "H145–O117": 3.06, "H120–N127": 5.83, "O144–H145": 0.96, "O117–H120": 0.99, "Ti125–N127": 1.93}}, {"state": "saddle 1", "is": "a saddle", "energy_eV": -0.25, "lengths_Å": {"Ti125–O144": 1.86, "H145–O117": 0.99, "H120–N127": 3.54, "O144–H145": 1.97, "O117–H120": 0.97, "Ti125–N127": 1.93}, "angles_deg": {"H145–O144–Ti125": 115, "N127–Ti125–O144": 92, "O144–H145–O117": 141, "H120–O117–H145": 106, "O117–H120–N127": 129, "Ti125–N127–H120": 74}, "imaginary_wavenumber_per_cm": 266, "bonded_neighbours_Å": {"O117": "H120 0.97, H145 0.99, Ti107 2.08", "H120": "O117 0.97", "Ti125": "O118 1.79, O144 1.86, O119 1.97, N127 1.93, N136 2.19", "N127": "C128 1.45, C126 1.45, Ti125 1.93", "O144": "H146 0.97, Ti125 1.86", "H145": "O117 0.99"}, "bader_charges_e": {"O117": -1.23, "H120": 0.62, "Ti125": 2.24, "N127": -1.18, "O144": -1.19, "H145": 0.67}, "gap_eV": {"r²SCAN+rVV10": 1.37, "HSE06-D3(BJ)": 2.32}, "dipole_e_Å": 0.8}, {"state": "intermediate 1", "is": "a minimum", "energy_eV": -0.53, "lengths_Å": {"Ti125–O144": 1.89, "H145–O117": 1.04, "H120–N127": 3.62, "O144–H145": 2.66, "O117–H120": 1.0, "Ti125–N127": 1.92}}, {"state": "intermediate 2", "is": "a minimum", "energy_eV": -0.24, "lengths_Å": {"Ti125–O144": 1.81, "H145–O117": 1.03, "H120–N127": 1.85, "O144–H145": 2.79, "O117–H120": 1.01, "Ti125–N127": 2.0}}, {"state": "saddle 2", "is": "a saddle", "energy_eV": -0.24, "lengths_Å": {"Ti125–O144": 1.81, "H145–O117": 1.02, "H120–N127": 1.63, "O144–H145": 2.79, "O117–H120": 1.06, "Ti125–N127": 2.04}, "angles_deg": {"H145–O144–Ti125": 90, "N127–Ti125–O144": 88, "O144–H145–O117": 107, "H120–O117–H145": 108, "O117–H120–N127": 174, "Ti125–N127–H120": 86}, "imaginary_wavenumber_per_cm": 87, "bonded_neighbours_Å": {"O117": "H145 1.02, H120 1.06, Ti107 1.97", "H120": "O117 1.06", "Ti125": "O144 1.81, O118 1.82, O119 1.92, N127 2.04, N136 2.15", "N127": "C126 1.46, C128 1.46, Ti125 2.04", "O144": "H146 0.97, Ti125 1.81", "H145": "O117 1.02"}, "bader_charges_e": {"O117": -1.26, "H120": 0.6, "Ti125": 2.26, "N127": -1.19, "O144": -1.18, "H145": 0.66}, "gap_eV": {"r²SCAN+rVV10": 1.87, "HSE06-D3(BJ)": 2.82}, "dipole_e_Å": 0.89}, {"state": "the path's end", "is": "a minimum", "energy_eV": -1.24, "lengths_Å": {"Ti125–O144": 1.81, "H145–O117": 0.99, "H120–N127": 1.02, "O144–H145": 2.84, "O117–H120": 3.44, "Ti125–N127": 2.33}, "bonded_neighbours_Å": {"O117": "H145 0.99, Ti107 1.76", "H120": "N127 1.02", "Ti125": "O118 1.77, O119 1.79, O144 1.81, N136 2.17, N127 2.33", "N127": "H120 1.02, C128 1.47, C126 1.47, Ti125 2.33", "O144": "H146 0.98, Ti125 1.81", "H145": "O117 0.99"}, "bader_charges_e": {"O117": -1.16, "H120": 0.39, "Ti125": 2.26, "N127": -1.09, "O144": -1.18, "H145": 0.65}, "gap_eV": {"r²SCAN+rVV10": 2.97, "HSE06-D3(BJ)": 4.11}, "dipole_e_Å": 1.27}, {"state": "the surface after the step", "is": "a minimum", "lengths_Å": {"Ti125–O144": 1.8, "H145–O117": 1.0, "O144–H145": 3.5}, "stiff_vibrations_per_cm": [1466, 2524, 2937, 2992, 3815], "bonded_neighbours_Å": {"O117": "H145 1.00, Ti107 1.77", "Ti125": "O118 1.74, O119 1.76, O144 1.80, N136 2.09", "O144": "H146 0.96, Ti125 1.80", "H145": "O117 1.00"}, "bader_charges_e": {"O117": -1.17, "Ti125": 2.24, "O144": -1.17, "H145": 0.65}, "gap_eV": {"r²SCAN+rVV10": 3.04, "HSE06-D3(BJ)": 4.18}, "band_edges_from_the_vacuum_eV": {"r²SCAN+rVV10": {"highest_filled": -6.82, "lowest_empty": -3.77}, "HSE06-D3(BJ)": {"highest_filled": -7.57, "lowest_empty": -3.39}}, "dipole_e_Å": 0.81}, {"state": "the leaving gas", "is": "a molecule of C₂H₇N", "lengths_Å": {"H120–N127": 1.01}, "bonded_neighbours_Å": {"H120": "N127 1.01", "N127": "H120 1.01, C126 1.45, C128 1.45"}, "bader_charges_e": {"H120": 0.34, "N127": -1.03}, "homo_lumo_gap_eV": {"r²SCAN+rVV10": 5.15, "HSE06-D3(BJ)": 5.61}}]}, "structures": {"about": "Positions in Å of the reacting groups and the atoms that hold them, with the vacuum along +z. The slab is periodic in its plane, so two bonded atoms may be printed a cell apart. The minima and saddles are r²SCAN+rVV10's.", "the path's start": "Ti107 3.75 1.39 15.46; O117 3.23 2.53 16.83; O118 7.63 2.34 17.11; O119 7.48 5.14 17.04; H120 2.25 2.50 16.96; Ti125 7.45 3.67 18.22; C126 7.54 1.43 20.16; N127 7.24 2.83 19.95; C128 6.84 3.48 21.18; H129 7.82 0.95 19.22; H130 6.67 0.90 20.56; H131 8.36 1.30 20.88; H132 6.58 4.53 21.01; H133 5.97 2.98 21.63; H134 7.65 3.45 21.93; N136 9.41 4.35 18.76; O144 5.52 4.32 18.56; H145 5.00 3.68 19.05; H146 4.89 4.73 17.85", "saddle 1": "Ti107 3.78 1.43 15.42; O117 3.99 2.20 17.34; O118 7.66 2.40 16.97; O119 7.54 5.14 16.99; H120 4.52 1.63 17.92; Ti125 7.40 3.63 18.26; C126 8.12 1.18 19.81; N127 7.42 2.44 19.78; C128 6.85 2.77 21.06; H129 8.55 0.95 18.83; H130 7.44 0.36 20.08; H131 8.93 1.18 20.55; H132 6.26 3.69 21.00; H133 6.18 1.97 21.41; H134 7.62 2.90 21.84; N136 9.24 4.62 18.94; O144 5.63 4.12 18.57; H145 4.31 3.12 17.51; H146 5.30 4.88 18.08", "saddle 2": "Ti107 3.76 1.38 15.45; O117 4.02 2.46 17.08; O118 7.35 2.50 16.79; O119 7.76 5.08 16.99; H120 4.78 2.37 17.81; Ti125 6.89 3.74 18.05; C126 6.18 0.85 19.01; N127 5.86 2.27 19.03; C128 4.97 2.53 20.16; H129 6.85 0.60 18.19; H130 5.27 0.24 18.89; H131 6.64 0.54 19.95; H132 4.68 3.58 20.19; H133 4.07 1.90 20.11; H134 5.47 2.28 21.11; N136 8.77 3.70 19.09; O144 5.58 4.90 18.53; H145 3.73 3.44 17.05; H146 4.71 5.11 18.17", "the path's end": "Ti107 3.77 1.35 15.50; O117 3.83 2.40 16.92; O118 7.49 2.37 16.92; O119 7.66 5.09 17.02; H120 6.30 1.78 19.24; Ti125 7.42 3.69 18.11; C126 8.01 0.74 19.55; N127 7.21 1.97 19.66; C128 6.95 2.33 21.06; H129 8.14 0.49 18.50; H130 7.51 -0.10 20.05; H131 8.98 0.89 20.01; H132 6.29 3.19 21.09; H133 6.48 1.50 21.61; H134 7.89 2.56 21.56; N136 9.32 4.30 18.99; O144 5.81 4.12 18.82; H145 3.79 3.39 16.97; H146 5.11 4.56 18.32"}, "notes_on_the_results": {"doubts": ["On the prepared surface one NMe₂ had taken a further hydrogen, which the equations don't show.", "By the adsorbed complex, O116–H121 parted too. The equation doesn't show that, and the energies include it."]}, "run_times": ["search for the lowest product with the learned potential PET-MAD and D3(BJ), 3 runs (146 to 163 atoms): 810 to 1,181 s each on 16 vCPUs (AMD EPYC, Intel Xeon).", "first guesses at the step's saddles with the learned potential PET-MAD and D3(BJ), 3 runs (146 to 163 atoms): 535 to 1,195 s each on 16 vCPUs (AMD EPYC, Intel Xeon).", "relaxations with a learned potential, and not DFT, 4 runs (136 to 153 atoms): 20 to 50 s each on one shared H100.", "checks of the proposed structures with the learned potential PET-MAD and D3(BJ), 4 runs (146 to 163 atoms): 87 to 506 s each on 8 vCPUs (AMD EPYC, Intel Xeon).", "r²SCAN+rVV10 relaxation in our DFT code, with the learned potential PET-MAD choosing the steps, 21 runs (126 to 153 atoms): 74 to 1,188 s each on 16 vCPUs (AMD EPYC, Intel Xeon).", "r²SCAN+rVV10 single point in our DFT code, with a search for lower electronic states, 27 runs (126 to 153 atoms): 214 to 1,049 s each on 16 vCPUs (AMD EPYC, AMD EPYC 9755, Intel Xeon, Intel Xeon Platinum 8488C).", "r²SCAN+rVV10 relaxation of a molecule in our DFT code, with the learned potential PET-MAD choosing the steps (37 atoms): 52 s on 16 vCPUs (AMD EPYC).", "r²SCAN+rVV10 single point of a molecule in our DFT code, with a search for lower electronic states (37 atoms): 44 s on 16 vCPUs (AMD EPYC).", "relaxations with the learned potential PET-MAD and D3(BJ), 3 runs (136 to 153 atoms): 81 to 304 s each on 16 vCPUs (AMD EPYC, Intel Xeon).", "search for the step's paths with the learned potential PET-MAD and D3(BJ) (146 atoms): 5,243 s on 16 vCPUs (Intel Xeon).", "searches for saddles and their ends with a learned potential, and not DFT, 3 runs (146 atoms): 18 to 422 s each on one shared H100.", "turning groups about their bonds, with no energies: 4 s on 4 vCPUs (AMD EPYC).", "r²SCAN+rVV10 relaxation of a molecule in our DFT code, with the learned potential PET-MAD choosing the steps, 3 runs (3 to 10 atoms): 12 to 36 s each on 8 vCPUs (AMD EPYC).", "r²SCAN+rVV10 single point of a molecule in our DFT code, with a search for lower electronic states, 3 runs (3 to 10 atoms): 15 to 28 s each on 8 vCPUs (AMD EPYC, AMD EPYC 9755).", "r²SCAN+rVV10 search for saddles and their ends in our DFT code, with the learned potential PET-MAD choosing the steps (146 atoms): 22,199 s on 16 vCPUs (Intel Xeon).", "rev-vdW-DF2 single point of a molecule in our DFT code, with a search for lower electronic states, 2 runs (3 to 10 atoms): 11 to 15 s each on 8 vCPUs (AMD EPYC).", "RPBE single point of a molecule in our DFT code, with a search for lower electronic states, 2 runs (3 to 10 atoms): 6 to 8 s each on 8 vCPUs (AMD EPYC).", "HSE06-D3(BJ) single point of a molecule in our DFT code, with a search for lower electronic states, 2 runs (3 to 10 atoms): 12 to 19 s each on 8 vCPUs (AMD EPYC).", "ωB97M-V single point of a molecule in our DFT code, with a search for lower electronic states, 2 runs (3 to 10 atoms): 34 to 45 s each on 8 vCPUs (AMD EPYC).", "rev-vdW-DF2 single point in our DFT code, with a search for lower electronic states (143 atoms): 153 s on 16 vCPUs (Intel Xeon).", "RPBE single point in our DFT code, with a search for lower electronic states (143 atoms): 299 s on 16 vCPUs (Intel Xeon).", "HSE06-D3(BJ) single point in our DFT code, with a search for lower electronic states (143 atoms): 42 s on one H100.", "ωB97M-V single point in our DFT code, with a search for lower electronic states (143 atoms): 120 s on one H100.", "rev-vdW-DF2 single points on 5 structures in our DFT code, with a search for lower electronic states (146 atoms): 1,247 s on 16 vCPUs (AMD EPYC 9755).", "RPBE single points on 5 structures in our DFT code, with a search for lower electronic states (146 atoms): 1,123 s on 16 vCPUs (AMD EPYC 9755).", "HSE06-D3(BJ) single points on 5 structures in our DFT code, with a search for lower electronic states (146 atoms): 177 s on one H100.", "ωB97M-V single points on 5 structures in our DFT code, with a search for lower electronic states (146 atoms): 526 s on one H100.", "r²SCAN+rVV10 force constants by finite differences in our DFT code, 6 runs (136 to 146 atoms): 2,132 to 4,074 s each on 16 vCPUs (AMD EPYC, Intel Xeon).", "r²SCAN+rVV10 force constants by finite differences in our DFT code, 2 runs (3 to 10 atoms): 35 to 179 s each on 8 vCPUs (AMD EPYC)."]}